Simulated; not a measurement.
{"formula": "La2IrPd3Ge4", "space_group": "P-4m2", "property": "relaxed structure and formation energy", "method": {"name": "r²SCAN", "program": "dft", "known_error": "On alloys and other crystals with few anions or none in our tests, it missed measured formation enthalpies by 0.05 eV per atom and volumes by 1.5% on average. Its competing phases and elements may have used any of our builds. Put on one zero, their energies agreed within 0.13 meV per atom in nine of ten, but about one magnetic run in fifty ended in another state."}, "notes": ["A learned potential took the relaxation's first steps, and DFT finished it. No distortion of lower symmetry was looked for, except any that an order of spins or orbitals brings, so the crystal may be unstable against one.", "The values with spin–orbit coupling rest on a further run, with no atom moved. All the others leave it out.", "The hull is built from a list of measured and predicted phases of these elements, in the same method. Most of those were relaxed by a learned potential and then loosely by DFT, which in a few left the potential's cell as it was.", "In our tests the cohesive energies of 22 transition metals missed by 0.4 eV per atom on average, and a compound carries its elements' errors in proportion.", "The states at the Fermi level are averaged over about 0.1 eV.", "A label such as Pd1 counts that element's sites, in the structure's order.", "The formation energy is relative to double hcp La, fcc Ir, fcc Pd (ferromagnetic in r²SCAN, unlike the real metal; the moments lower that metal by about 10 meV per Pd atom) and diamond Ge."], "structure": {"cell": {"a": 4.336, "c": 10.239}, "sites": [["La", "2g", 0, 0.5, 0.2541], ["Ir", "1a", 0, 0, 0], ["Pd", "1b", 0.5, 0.5, 0], ["Pd", "2g", 0, 0.5, 0.6287], ["Ge", "1c", 0.5, 0.5, 0.5], ["Ge", "1d", 0, 0, 0.5], ["Ge", "2g", 0, 0.5, 0.8743]], "relaxed_in": "r²SCAN", "before_relaxation": {"source": "a calculated one from the Alexandria database", "space_group": "P-4m2", "cell": {"a": 4.369, "c": 10.27}, "sites": [["La", "2g", 0, 0.5, 0.2541], ["Ir", "1a", 0, 0, 0], ["Pd", "1b", 0.5, 0.5, 0], ["Pd", "2g", 0, 0.5, 0.6307], ["Ge", "1c", 0.5, 0.5, 0.5], ["Ge", "1d", 0, 0, 0.5], ["Ge", "2g", 0, 0.5, 0.8744]]}}, "values": {"formation_energy_eV_per_atom": -0.86, "energy_above_hull_meV_per_atom": 28, "cohesive_energy_eV_per_atom": 5.14, "band_gap_eV": 0.0, "states_at_fermi_level_per_eV_per_atom": 0.53, "unenhanced_sommerfeld_coefficient_mJ_per_K2_per_mol_of_atoms": 1.26, "density_g_per_cm3": 9.32, "volume_Å3_per_atom": 19.25, "magnetic_order": "none", "formation_energy_with_spin_orbit_eV_per_atom": -0.858, "band_gap_with_spin_orbit_eV": 0.0, "states_at_fermi_level_with_spin_orbit_per_eV_per_atom": 0.53, "dimensions_of_bonding": 3, "is_polar": false, "nearest_neighbours_Å": {"Ir–Ge": 2.52, "Pd–Ge": 2.52, "La–Pd": 3.29}, "neighbours": {"La": "6 Pd (4 at 3.29 and 2 at 3.39 Å), 8 Ge (4 at 3.32 and 4 at 3.34 Å) and 2 Ir at 3.39 Å [1 more Ge at 3.89 Å]", "Ir": "4 Ge at 2.52 Å, 4 Pd at 3.07 Å and 4 La at 3.39 Å", "Pd1": "4 Ge at 2.52 Å, 4 Ir at 3.07 Å and 4 La at 3.39 Å", "Pd2": "5 Ge (1 at 2.52 and 4 at 2.54 Å) and 4 La at 3.29 Å", "Ge1 and Ge2": "4 Pd at 2.54 Å, 4 Ge at 3.07 Å and 4 La at 3.32 Å", "Ge3": "3 Pd at 2.52 Å, 2 Ir at 2.52 Å and 4 La at 3.34 Å [1 more La at 3.89 Å]"}, "lowest_mixture_of_other_formulas": [{"formula": "LaPd2Ge2", "space_group": "I4/mmm", "share_of_atoms": 0.5, "formation_energy_eV_per_atom": -0.886, "structure_is_from": "the Materials Project"}, {"formula": "LaIrPdGe2", "space_group": "P4/nmm", "share_of_atoms": 0.5, "formation_energy_eV_per_atom": -0.89, "structure_is_from": "OQMD"}], "energy_above_that_mixture_meV_per_atom": 28}, "notes_on_the_results": {"notes": ["Another structure of this formula, one from the Materials Project in space group P4mm, lies 24 meV per atom below the crystal. That structure has a formation energy of −0.883 eV per atom and 19.3 Å³ per atom, and is listed with 10 atoms in its primitive cell. On its own mesh of k-points, that structure's gap is zero in r²SCAN.", "No lower state came from starting with parallel or opposed spins."]}, "run_times": {"relaxation_and_ground_state": ["The learned potential PET-MAD, first guess at the structure, which DFT may not use (10 atoms): 15 s on 4 vCPUs (AMD EPYC).", "r²SCAN single point, 9 runs (10 atoms): from 13 s (192 k-points, light settings) to 33 s (486 k-points) on 4 vCPUs (Intel Xeon), summing to 3.6 min.", "r²SCAN single point, 3 runs (20 atoms, spin-polarised, light settings): from 21 s (128 k-points) to 74 s (100 k-points) on 16 vCPUs, summing to 2.1 min.", "r²SCAN relaxation (10 atoms, 196 k-points, 5 steps): 31 s on 4 vCPUs (Intel Xeon).", "r²SCAN single point with band energies (10 atoms, 256 k-points, bands at 126 k-points): 12 s on 16 vCPUs (Intel Xeon).", "r²SCAN single point with density of states (10 atoms, 147 k-points, 1,176-point k-mesh for the density of states): 20 s on 16 vCPUs (Intel Xeon).", "r²SCAN+SOC single point with density of states (10 atoms, 147 k-points, 1,176-point k-mesh for the density of states): 25 s on 16 vCPUs (AMD EPYC).", "Together these used 67 vCPU-minutes."]}}